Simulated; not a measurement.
{"formula": "NiInGaO4", "space_group": "Imma", "property": "band gap", "method": {"name": "HSE06, without phonons or spin–orbit coupling", "program": "dft", "known_error": "In our tests on 44 magnetic insulators of 3d metals, HSE06 missed the measured gap, mostly an edge of absorption, by 0.7 eV on average, and was usually too wide."}, "notes": ["Whether the gap is direct is judged in the zone of the magnetic cell, which is twice as large as the crystal's primitive cell and folds its bands.", "Excitations within a partly filled d shell can absorb light far below this gap.", "HSE06 with spin–orbit coupling isn't set up here for magnets.", "Spin–orbit coupling, which is left out, may change this gap.", "The remaining notes are on the crystal's structure and ground state.", "r²SCAN+U can choose the wrong magnetic order, or give one to a crystal that really has none."], "values": {"band_gap_eV": 2.87, "gap_type": "direct", "least_direct_gap_eV": 2.87, "band_gap_with_spin_orbit_eV": null, "sizes_of_the_largest_moments_within_atomic_spheres_μB": {"Ni": 1.71}}, "structure": {"cell": {"a": 5.998, "b": 6.157, "c": 8.508}, "sites": [["Ni", "4c", 0.25, 0.25, 0.25], ["In", "4a", 0, 0, 0], ["Ga", "4e", 0, 0.25, 0.6275], ["O", "8h", 0, 0.0074, 0.2524], ["O", "8i", 0.2499, 0.25, 0.4945]], "relaxed_in": "r²SCAN+U (U = 2.4 eV on Ni)", "starting_structure": "a calculated one from the Alexandria database"}, "ground_state": {"method": "r²SCAN+U", "program": "dft", "energy_above_hull_meV_per_atom": 43, "band_gap_eV": 1.84, "magnetic_order": "antiferromagnetic"}, "run_times": {"this_property": ["HSE06 single point with band energies (28 atoms, 24 k-points, bands at 4 k-points, spin-polarised): 69 s on 16 vCPUs (AMD EPYC)."]}}